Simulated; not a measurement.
{"formula": "WO3", "space_group": "Pm", "property": "effective masses", "method": {"name": "r²SCAN without spin–orbit coupling or phonons, as the bare bands' conductivity masses, averaged over each edge's carriers at 300 K", "program": "The DFT code and BoltzTraP2 26.3.1"}, "notes": ["A carrier's mass is the harmonic mean over directions.", "The distance to the next band is the least at one k-point, among the states within 0.1 eV of the edge.", "Spin–orbit coupling on its heavy atoms can change the masses markedly.", "Coordinates of k are in the reciprocal axes of the conventional cell.", "The remaining notes are on the crystal's structure and ground state.", "In a wide-gap oxide of Ti, V, Nb, Ta, Mo or W, the gap in r²SCAN is typically 0 to 15% below the measured edge of absorption, by our tests.", "With spin–orbit coupling a gap in r²SCAN is usually too narrow, so it needn't be nearer the real one than the gap without."], "caution": "Some of these results are doubtful; see the notes after them.", "structure": {"cell": {"a": 7.648, "b": 7.25, "c": 8.109, "beta": 100.1}, "sites": [["W", "1a", 0, 0, 0], ["W", "1a", 0.4863, 0, 0.0336], ["W", "1b", 0.5998, 0.5, 0.6068], ["W", "2c", 0.2194, 0.2549, 0.6977], ["W", "2c", 0.8427, 0.2444, 0.3269], ["O", "1a", 0.2333, 0, 0.6457], ["O", "1a", 0.2919, 0, 0.1196], ["O", "1a", 0.7708, 0, 0.9365], ["O", "1a", 0.865, 0, 0.4137], ["O", "1b", 0.2127, 0.5, 0.7809], ["O", "1b", 0.7062, 0.5, 0.808], ["O", "1b", 0.8517, 0.5, 0.2741], ["O", "2c", 0.0515, 0.2924, 0.5176], ["O", "2c", 0.0731, 0.1794, 0.8594], ["O", "2c", 0.4074, 0.3259, 0.5945], ["O", "2c", 0.4257, 0.185, 0.8882], ["O", "2c", 0.6419, 0.18, 0.1864], ["O", "2c", 0.7104, 0.3208, 0.4971], ["O", "2c", 0.9911, 0.1818, 0.1766]], "relaxed_in": "r²SCAN", "starting_structure": "a calculated one from the Materials Project"}, "values": {"electron_mass_mₑ": 4.6, "electron_masses_by_direction_mₑ": {"along b": 2.8, "at 2° from [101]": 3.7, "along [10−1]": 39}, "electron_density_of_states_mass_mₑ": 8.2, "effective_density_of_conduction_states_at_300_K_per_cm3": 5.9e+20, "conduction_bottom_at": "near k = (0.18, 0.17, 0.24)", "distance_to_the_next_conduction_band_eV": 0.07, "hole_mass_mₑ": 5.0, "hole_masses_by_direction_mₑ": {"along b": 3.4, "at 11° from [101]": 4.4, "at 8° from [10−1]": 14}, "hole_density_of_states_mass_mₑ": 8.6, "effective_density_of_valence_states_at_300_K_per_cm3": 6.3e+20, "valence_top_at": "near k = (0.37, 0.31, 0.18)", "distance_to_the_next_valence_band_eV": 0.01}, "measured": ["Measured on WO3 (P21/c): electron mass 0.9 m_e (298 K, approximate value)."], "ground_state": {"method": "r²SCAN", "program": "dft", "energy_above_hull_meV_per_atom": 59, "magnetic_order": "none"}, "notes_on_the_results": {"notes": ["The valence band comes within 0.02 eV of its top at a point near k = (0.5, 0.3, 0) too.", "The remaining notes are on the crystal's structure and ground state.", "The crystal lies 59 meV per atom above another structure of this formula, a measured one (COD 2106293) in space group P-1."], "on_the_method": {"known_error": "We have no test on bands as narrow as its electrons' and holes', whose masses depend strongly on the functional, and whose real carriers often hop as small polarons."}}, "run_times": {"this_property": ["r²SCAN single point with band energies, 5 runs (28 atoms, 24 k-points): from 22 s (bands at 39 k-points) to 98 s (bands at 320 k-points) on 16 vCPUs, summing to 5.4 min.", "r²SCAN single point with band energies (28 atoms, 24 k-points, bands at 2 k-points): 20 s on 4 vCPUs (AMD EPYC).", "BoltzTraP2, band interpolation and Boltzmann transport (28 atoms, 15 bands, 522 irreducible k-points): 7 s on 4 vCPUs (AMD EPYC).", "Together these used 88 vCPU-minutes."]}}